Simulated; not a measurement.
{"material": "amorphous Fe₇₄Zr₁₃Si₇Co₆", "nominal_atomic_percent": {"Co": 6.0, "Fe": 74.0, "Si": 7.0, "Zr": 13.0}, "how_its_cells_were_made": "The learned potential PET-OMat-S 1.0 cooled 4 melts of about 100 atoms (starting temperature 1700 to 2000 K) at 19 to 22 K/ps, with its pressure corrected to DFT's, to 45% of their starting temperature, and then to 300 K in a few ps. VASP, in r²SCAN at one k-point, with collinear spin from a ferromagnetic start, then relaxed each glass's atoms and volume at 0 K. So fast a quench leaves more disorder than a real glass has, and the composition may really crystallise or unmix.", "cell": "Number 3 of 4. One cell's values scatter about the glass's.", "atoms_in_the_cell": {"Co": 6, "Fe": 74, "Si": 7, "Zr": 13}, "structure": {"method": "A learned potential's quench, relaxed in r²SCAN by VASP.", "cubic_cell_side_angstrom": 10.981, "positions_angstrom": {"Co": [[0.33, 9.08, 7.72], [0.41, 9.59, 3.02], [2.33, 5.04, 10.49], [0.52, 2.35, 7.93], [0.99, 5.47, 4.38], [6.37, 7.69, 6.53]], "Fe": [[6.68, 9.2, 1.41], [5.94, 0.67, 4.92], [2.5, 9.58, 1.46], [6.87, 0.69, 7.28], [10.94, 8.53, 0.69], [3.19, 5.98, 3.53], [7.37, 10.67, 3.34], [9.43, 9.75, 4.48], [2.89, 1.18, 1.73], [6.43, 6.6, 1.38], [1.88, 4.89, 1.81], [1.59, 9.23, 9.97], [2.92, 8.91, 4.01], [0.87, 7.04, 9.34], [4.16, 5.76, 1.31], [6.15, 10.28, 9.83], [0.49, 6.27, 7.11], [1.28, 7.3, 2.67], [4.72, 6.98, 5.08], [4.65, 7.88, 2.65], [8.03, 5.4, 10.76], [8.33, 5.51, 2.58], [4.34, 0.7, 8.12], [5.26, 1.73, 2.14], [5.27, 9.25, 4.89], [5.91, 3.21, 4.35], [9.53, 7.98, 9.62], [4.79, 8.15, 0.2], [3.32, 7.1, 9.64], [3.87, 1.72, 4.2], [5.98, 2.57, 8.5], [7.68, 4.18, 8.52], [9.2, 10.42, 7.29], [3.5, 10.77, 5.73], [7.01, 0.58, 0.88], [3.86, 9.75, 9.58], [9.73, 5.71, 4.88], [5.38, 7.82, 8.74], [8.45, 3.66, 4.21], [7.57, 9.14, 8.35], [9.21, 1.95, 7.43], [0.63, 4.47, 8.94], [7.91, 1.05, 9.37], [3.61, 3.26, 0.5], [5.74, 5.5, 3.55], [9.98, 7.44, 3.09], [2.69, 5.5, 8.13], [9.61, 4.42, 6.96], [7.29, 3.05, 6.33], [10.54, 4.32, 2.88], [4.43, 10.55, 3.11], [8.45, 1.12, 5.18], [9.58, 3.2, 9.67], [1.32, 4.09, 6.45], [4.05, 3.75, 2.76], [2.35, 1.88, 6.23], [6.27, 4.05, 1.65], [7.44, 5.52, 5.63], [1.98, 0.16, 3.71], [0.45, 10.91, 0.99], [3.58, 4.05, 5.26], [2.08, 10.88, 8.0], [5.04, 1.56, 10.46], [7.47, 9.8, 5.8], [8.61, 9.86, 10.72], [9.25, 1.27, 0.48], [5.39, 9.82, 7.26], [8.64, 7.57, 1.11], [8.94, 3.52, 1.3], [2.5, 0.63, 10.39], [2.27, 7.29, 0.67], [7.42, 6.53, 8.39], [10.46, 2.92, 5.39], [7.54, 2.07, 2.73]], "Si": [[7.22, 2.93, 10.69], [4.66, 10.58, 0.75], [9.17, 9.7, 2.06], [2.61, 6.13, 5.87], [4.84, 2.27, 6.39], [7.09, 7.82, 10.37], [9.61, 5.72, 8.91]], "Zr": [[0.74, 2.71, 0.36], [1.67, 2.97, 3.75], [0.74, 8.13, 5.19], [10.09, 1.28, 3.03], [5.24, 5.1, 7.02], [9.13, 7.63, 6.66], [0.29, 0.25, 5.89], [10.66, 0.29, 9.34], [3.03, 8.38, 7.24], [7.41, 7.81, 3.83], [5.37, 5.14, 10.06], [3.06, 2.92, 8.71], [10.63, 5.77, 0.56]]}}, "density": {"method": "The volume that VASP's r²SCAN gave after the learned potential's quench.", "known_error": "Against 31 measured amorphous metals it was 3% high on average, and its root-mean-square error in a change was 9%.", "g_per_cm3": 7.36}}